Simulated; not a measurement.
{"formula": "RhGe", "space_group": "Pnma", "property": "relaxed structure and ground state", "method": {"name": "optB86b-vdW", "program": "VASP 6.6.1", "in_general": "The crystal is relaxed with density functional theory in VASP, a plane-wave PAW code, using optB86b-vdW, a nonlocal van der Waals functional, with spin. DFT starts from a learned potential's guess (PET-MAD or PET-OMat) where that lies near the starting structure, and from the starting structure too where the guess goes far. A few collinear magnetic orders are tried wherever a moment survives, and the relaxation keeps the starting symmetry unless such an order lowers it. All this is at 0 K, for perfectly ordered crystals, without zero-point energy, spin–orbit coupling or a Hubbard U. VASP gives the energies, forces and stresses, and our own optimiser moves the atoms and the cell, with the stress corrected for the finite cutoff."}, "structure": {"cell": {"a": 5.686, "b": 3.309, "c": 6.44}, "sites": [["Rh", "4c", 0.0056, 0.25, 0.2024], ["Ge", "4c", 0.1928, 0.25, 0.5652]], "relaxed_in": "optB86b-vdW", "starting_structure": "a measured one from the Crystallography Open Database", "before_relaxation": {"space_group": "Pnma", "cell": {"a": 5.7, "b": 3.25, "c": 6.48}, "sites": [["Rh", "4c", 0.007, 0.25, 0.202], ["Ge", "4c", 0.191, 0.25, 0.564]]}}, "values": {"volume_Å3_per_atom": 15.15, "density_g_per_cm3": 9.62, "formation_energy_eV_per_atom": -0.537, "band_gap_eV": 0.0, "magnetic_order": "none"}, "measured": ["Measured at an unlisted temperature: a = 5.700 Å, b = 3.250 Å and c = 6.480 Å (Wyckoff, Crystal Structures, volume 1, 1963; COD 9008941). The relaxed volume is 0.9% larger. In the measured cell, the relaxed fractional coordinates put every atom within 0.02 Å of its measured place."], "notes_on_the_results": {"notes": ["Relaxed RhGe: space group Pnma, 8 atoms in the primitive cell, 15.15 Å³ per atom, 9.62 g/cm³", "Neighbours: Rh has 6 Ge at 2.48 to 2.57 Å and 4 Rh (2 at 2.91 and 2 at 3.09 Å). Ge has 6 Rh at 2.48 to 2.57 Å and 2 Ge at 2.87 Å.", "Formation energy: −0.537 eV per atom, from fcc Rh (space group Fm-3m) and Ge (space group Fd-3m).", "Magnetism: no moments. No lower state came from starting with parallel spins.", "Band gap (optB86b-vdW): none, so it is a metal. The density of states at the Fermi level, averaged over about 0.1 eV, is 0.50 per eV per atom."]}, "run_times": {"this_calculation": ["VASP, optB86b-vdW single point, 4 runs (8 atoms): from 41 s (200 k-points, light settings) to 92 s (400 k-points) on 16 vCPUs, summing to 4.5 min.", "The learned potential PET-OMat, finite-difference Hessian to precondition DFT's relaxation (8 atoms): 13 s on 4 vCPUs (AMD EPYC).", "VASP, optB86b-vdW relaxation (8 atoms, 168 k-points, 6 steps): 5.2 min on 16 vCPUs (AMD EPYC).", "VASP, optB86b-vdW single point with band energies (8 atoms, 360 k-points, bands at 184 k-points): 3.0 min on 16 vCPUs (Intel Xeon).", "Together these used 3.4 vCPU-hours."]}}